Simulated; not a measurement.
{"formula": "Cs3Mn2Cl7", "space_group": "I4/mmm", "property": "band gap", "method": {"name": "HSE06, without phonons or spin–orbit coupling", "program": "dft"}, "notes": ["Whether the gap is direct is judged in the zone of the magnetic cell, which is twice as large as the crystal's primitive cell and folds its bands.", "Excitations within a partly filled d shell can absorb light far below this gap.", "The remaining notes are on the crystal's structure and ground state.", "r²SCAN+U+rVV10 can choose the wrong magnetic order, or give one to a crystal that really has none."], "structure": {"cell": {"a": 5.101, "c": 26.945}, "sites": [["Cs", "2a", 0, 0, 0], ["Cs", "4e", 0, 0, 0.1829], ["Mn", "4e", 0, 0, 0.4043], ["Cl", "2b", 0, 0, 0.5], ["Cl", "4e", 0, 0, 0.3113], ["Cl", "8g", 0, 0.5, 0.0934]], "relaxed_in": "r²SCAN+U+rVV10 (U = 1.7 eV on Mn)", "starting_structure": "a calculated one from the Alexandria database"}, "values": {"band_gap_eV": 5.44, "gap_type": "indirect", "least_direct_gap_eV": 5.58, "sizes_of_the_largest_moments_within_atomic_spheres_μB": {"Mn": 4.47}}, "ground_state": {"method": "r²SCAN+U+rVV10", "program": "dft", "energy_above_hull_meV_per_atom": 1, "band_gap_eV": 4.7, "magnetic_order": "antiferromagnetic"}, "notes_on_the_results": {"on_the_method": {"known_error": "We have no test on such salts of divalent manganese, and in our tests on ten ionic halides without moments, to which it gave 4 to 6 eV, HSE06 was 1.1 to 2.6 eV narrower than the measured band gap."}}, "run_times": {"this_property": ["HSE06 single point with band energies (24 atoms, 15 k-points, bands at 10 k-points, spin-polarised): 62 s on 32 vCPUs (Intel Xeon)."]}}